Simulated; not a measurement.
{"formula": "MoNiAu2", "space_group": "P4mm", "property": "optical response and colour of a metal", "method": {"name": "r²SCAN", "program": "dft", "known_error": "In our tests on 21 metals, its reflectance near 633 nm missed the measured one by 4 percentage points in the median, but by 19 to 28 in copper, TiN and AuAl₂, and in an earlier test by 38 in VN."}, "notes": ["The spectrum is that of independent particles, without local fields or spin–orbit coupling. The free electrons' damping isn't calculated, but taken as 0.1 eV. The transitions between bands are smeared by 0.1 eV, and their lifetimes, which would smooth peaks and dips, are left out.", "A reflectance is a flat surface's at normal incidence, and the colour is that of its mirror reflection in daylight. They and ε are means over polarisations. The film is free-standing and has that mean ε, and the sunlight is AM1.5G. The sphere is far smaller than the wavelength, and a value for a range is a mean over photon energy. The dip is the lowest clear local minimum from 390 to 750 nm, and its place is only rough.", "r²SCAN puts the filled d bands of Au too high, so any transitions from them begin too low, in a true metal by some tenths of an eV.", "The lowest plasmon is taken as the first energy at which ε₁ rises through zero with an ε₂ under 2, or under 5 if that zero is sharp. The strongest peak of energy loss can lie far higher. Over 8 eV ε₁ often grazes zero, so the plasmon can be many eV wide, and another zero could have counted. Its energy hasn't been tested against measurement."], "values": {"unscreened_plasma_energy_of_free_electrons_eV": 5.13, "least_unscreened_plasma_energy_over_polarisations_eV": 4.29, "polarisation_of_plasmon_and_onset": "across c", "lowest_plasmon_eV": 23.74, "interband_onset_eV": null, "reflectance_percent": {"450 nm": 58, "550 nm": 60, "633 nm": 65, "650 nm": 66}, "permittivity_at_633_nm": {"ε1": -9.3, "ε2": 23}, "dip_in_reflectance": {"wavelength_nm": 410, "reflectance_percent": 55}, "interband_ε2": {"0.5 eV": 98, "0.75 eV": 73, "1 eV": 59, "1.25 eV": 41, "1.5 eV": 32, "2 eV": 22, "3 eV": 17, "5 eV": 7.4}, "plasmonic_quality_−ε1/ε2_at_633_nm": 0.4, "colour_CIELAB": {"L*": 82, "a*": 3, "b*": 3, "C*": 4}, "sunlight_absorbed_by_an_opaque_piece_percent": 33, "daylight_through_a_10_nm_film_percent": 20, "width_of_hyperbolic_range_eV": 0.0, "absorption_of_a_small_sphere_in_water_um2_per_um3": {"400 to 700 nm": 13, "700 to 1350 nm": 3.6}, "mean_interband_ε2_from_800_to_2500_nm": 57}, "structure": {"cell": {"a": 2.766, "c": 7.92}, "sites": [["Mo", "1a", 0, 0, 0], ["Ni", "1b", 0.5, 0.5, 0.2079], ["Au", "1a", 0, 0, 0.4445], ["Au", "1b", 0.5, 0.5, 0.7324]], "relaxed_in": "r²SCAN", "starting_structure": "a calculated one from the Alexandria database"}, "ground_state": {"method": "r²SCAN", "program": "dft", "energy_above_hull_meV_per_atom": 111, "magnetic_order": "none"}, "notes_on_the_results": {"notes": ["The free electrons' plasma energy is 5.13 eV (5.5 across c and 4.3 along c). The plasmon is given for light polarised across c, where the crystal conducts best. That polarisation's ε₁ first rises through zero at 11.21 eV, but with an ε₂ of 2.2 that is too damped to count as a plasmon. With such a loss a zero counts only if its width is under a fifth of its energy, and this one's width is more than that energy. The lowest zero that is sharp, or has little loss, is the plasmon at 23.74 eV.", "For light polarised across c, the ε₂ of the transitions between bands is already over 1 at 0.3 eV, the lowest energy that is looked at, so no onset is given. A clear window, in which it stays under 1 just above the plasmon, is looked for only where the plasmon lies under 5 eV.", "At 633 nm, depending on the polarisation, it reflects 68% across c and 59% along c, a contrast of 10 points by the unrounded values.", "The absorption of a small sphere of it in water has no strong, clear peak between 0.5 and 5 eV, but rises to 71 μm² per μm³ by 5 eV. The sphere's plasmon needs ε₁ near −3.5 and a small ε₂.", "From 2.40 eV to 2.77 eV, ε₁ is negative for one polarisation and positive for another. But to count as hyperbolic it has to be larger in size than ε₂ in both, and no such range is 0.05 eV wide. Within that stretch it comes nearest at 2.60 eV, where ε is −5.5 + 19i across c and 1.9 + 21i along c."]}, "run_times": {"this_property": ["r²SCAN single point with independent-particle optics (4 atoms, 968 k-points, 484-point k-mesh for the optics, 66 bands, k·p interpolation between the k-points): 37 s on 4 vCPUs (Intel Xeon)."]}}